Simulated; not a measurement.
{"series": "Ions by the loss of X from Ga(OH2)X3, in the gas", "what_changes": "the ligand X", "about": "These values are gathered from the members' own records, and the series may have further members that aren't given here. A pair of members is compared in the methods that have both. The methods disagree on it if two put it in opposite orders, each by more than any stated margin, and it's otherwise too close to tell if one is within that margin. Signs are counted likewise. A percentage is null where the mean size is within the margin. Agreement between methods doesn't show that they're right.", "quantities": [{"quantity": "the threshold at 0 K of dissociative attachment, with the electron on what is lost, in eV"}, {"quantity": "the threshold at 0 K of dissociative ionisation, in eV", "methods_and_checks": ["A threshold is the least energy that an electron has to bring for the parts at rest, with no barrier or resonance calculated, and a negative one means that the step gives out energy. Single points in PySCF, in a triple-zeta basis with diffuse functions (quadruple zeta for CCSD(T)), on ωB97X-D3(BJ) structures, with a shared spin–orbit shift and, unless the value is vertical, zero-point energy. A member may never have been made. Each ion has the lowest form that any start reached. Other isomers weren't searched for, and may lie lower. The check that follows covers only the members that are marked as within it. On 16 measured thresholds of dissociative ionisation (of halomethanes, three hydrides and three carbonyls), ωB97M-V is off by a mean of 0.25 eV (2.1%), which passes the limit of 3% that was set beforehand, as do its trends."], "members": [{"member": "e⁻ + GaH3(OH2) → GaH2(OH2)⁺ + H + 2 e⁻ (X = H)", "ωB97M-V": 9.24, "PBE0-D3(BJ)": 9.18, "r²SCAN-D4": 9.31, "B2GP-PLYP-D3(BJ)": 9.16, "CCSD(T)": 9.3}, {"member": "e⁻ + GaMe3(OH2) → GaMe2(OH2)⁺ + CH3 + 2 e⁻ (X = Me)", "ωB97M-V": 8.35, "PBE0-D3(BJ)": 8.27, "r²SCAN-D4": 8.2, "B2GP-PLYP-D3(BJ)": 8.27, "CCSD(T)": 8.43}, {"member": "e⁻ + GaCl3(OH2) → GaCl2(OH2)⁺ + Cl + 2 e⁻ (X = Cl)", "ωB97M-V": 11.28, "PBE0-D3(BJ)": 11.27, "r²SCAN-D4": 11.36, "B2GP-PLYP-D3(BJ)": 11.25, "CCSD(T)": 11.31}], "agreement": {"margin": 0.05, "all methods": {"on_each_member's_sign": {"agree": 3, "disagree": 0}, "on_each_pair's_order": {"agree": 3, "disagree": 0}}, "PBE0-D3(BJ) against ωB97M-V": {"on_each_member's_sign": {"agree": 3, "disagree": 0}, "on_each_pair's_order": {"agree": 3, "disagree": 0}, "mean_difference": -0.05, "mean_absolute_difference_as_percent_of_the_mean_size": 0.5, "mean_absolute_difference_in_changes_between_members_as_percent_of_their_mean_size": 2.4}, "r²SCAN-D4 against ωB97M-V": {"on_each_member's_sign": {"agree": 3, "disagree": 0}, "on_each_pair's_order": {"agree": 3, "disagree": 0}, "mean_difference": 0.0, "mean_absolute_difference_as_percent_of_the_mean_size": 1.0, "mean_absolute_difference_in_changes_between_members_as_percent_of_their_mean_size": 7.8}, "B2GP-PLYP-D3(BJ) against ωB97M-V": {"on_each_member's_sign": {"agree": 3, "disagree": 0}, "on_each_pair's_order": {"agree": 3, "disagree": 0}, "mean_difference": -0.0633, "mean_absolute_difference_as_percent_of_the_mean_size": 0.7, "mean_absolute_difference_in_changes_between_members_as_percent_of_their_mean_size": 1.7}, "CCSD(T) against ωB97M-V": {"on_each_member's_sign": {"agree": 3, "disagree": 0}, "on_each_pair's_order": {"agree": 3, "disagree": 0}, "mean_difference": 0.0567, "mean_absolute_difference_as_percent_of_the_mean_size": 0.6, "mean_absolute_difference_in_changes_between_members_as_percent_of_their_mean_size": 1.7}}}, {"quantity": "the threshold at 0 K of dissociative attachment, with the electron on what remains, in eV"}]}